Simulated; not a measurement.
{"formula": "BaHg", "space_group": "Pm-3m", "property": "orbital make-up of the electronic states", "method": {"name": "r²SCAN, with Löwdin's projections of the states", "program": "our DFT code", "known_error": "In our tests on 61 crystals, our DFT code and VASP agreed within 0.05 eV on a centre and 1 point on a share nine times in ten, but another choice of orbitals often changes a share by 10 to 60% of itself, and typically moves a centre by 0.1 eV, or by 0.3 for an early metal's d and 0.7 for a metal's p."}, "notes": ["Our DFT code projects the states on free atoms' orbitals, made orthogonal by Löwdin's method, and our own script averages over energy, so counts and shares are approximate.", "A shell's centre is the mean energy of the middle 80% of its filled states, over all its element's atoms, and its marks are the means around their 10% and 90% points. Its count includes its share of the bonds, so a formally empty shell has one too.", "Energies are from the Fermi level, and states are counted down to −17 eV. A shell may have gaps between its marks, so its centre is a mean and needn't be a level. Weight in a distant band can pull a mark far out, and the centre too.", "Densities of states are of both spins, and are converged to about 5%, except beside narrow peaks and in dips. Those at the Fermi level are averaged over about 0.1 eV, so beside a steep edge they take in its tail.", "The rest of the states lies in shells that aren't named, such as most elements' outer s, or in no orbital, as between the atoms. Most metals' empty p shells aren't projected on, so their neighbours' counts and shares take in part of that weight.", "The empty d shell of Ba is projected on for the shares, and not for the counts.", "The d shell of Ba is wide enough to take in part of the neighbours' states, so its weight at the Fermi level can be too high.", "These states are calculated without spin–orbit coupling, which would split Ba 5p and Hg 5d."], "values": {"filled_shells": {"Ba 5p": {"electrons_per_atom": 6.0, "centre_eV": -14.3, "lower_mark_eV": -14.5, "upper_mark_eV": -14.1}, "Hg 5d": {"electrons_per_atom": 10.0, "centre_eV": -7.47, "lower_mark_eV": -7.6, "upper_mark_eV": -7.3}}, "states_at_the_fermi_level_per_eV_per_atom": 0.69, "mean_states_per_eV_per_atom_in_ranges_from_the_fermi_level": {"−1.5 to 0 eV": 0.65, "−0.3 to 0 eV": 0.89, "0 to 0.3 eV": 0.63, "0 to 1.5 eV": 0.74}, "shares_at_the_fermi_level_percent": {"Ba 5d": 61, "Hg 5d": 1, "the rest": 38}, "states_at_the_fermi_level_per_eV_per_atom_of_its_element": {"Ba 5d": 0.84, "Hg 5d": 0.014}}, "structure": {"cell": {"a": 4.165}, "sites": [["Ba", "1a", 0, 0, 0], ["Hg", "1b", 0.5, 0.5, 0.5]], "relaxed_in": "r²SCAN", "starting_structure": "a calculated one from the Materials Project"}, "ground_state": {"method": "r²SCAN", "program": "our DFT code", "energy_above_hull_meV_per_atom": 0, "magnetic_order": "none"}, "notes_on_the_results": {"notes": ["Within 1.5 eV of the Fermi level the density of states, per eV and atom and averaged over about 0.1 eV, is highest (1.30) at +1.05 eV. It stays above half of that from +0.48 to +1.28 eV. Within 1.5 eV of the Fermi level it is lowest (0.12) at the lower end of that range."]}, "run_times": {"this_property": ["Our DFT code, r²SCAN single point with density of states, 2 runs (2 atoms, 9×9×9 k-mesh, 16×16×16 k-mesh for the density of states): 4 to 5 s each on 4 vCPUs (AMD EPYC).", "Of these, the runs added for the analysis of the shells (methods run: r²SCAN) used 16 vCPU-seconds.", "Of these, the runs added for the analysis of the Fermi level (methods run: r²SCAN) used 20 vCPU-seconds.", "A calculation may also rest on runs that weren't added for it."]}}